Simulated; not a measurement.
{"formula": "Rb2LiTiBr6", "space_group": "C2/m", "property": "magnetic ground state among collinear orders", "method": {"name": "r²SCAN+U+rVV10 (U = 1.4 eV on Ti)", "program": "dft", "known_error": "On oxides and halides with a U in our tests, it told rightly whether a magnet has a net moment or is an antiferromagnet in 158 of 184, missed measured ordered moments by 0.3 μB on average, and gave an order to 10 of 11 that really have none. Its competing phases and elements may have used any of our builds. Put on one zero, their energies agreed within 0.13 meV per atom in nine of ten, but about one magnetic run in fifty ended in another state."}, "notes": ["The moments are spins alone, and a site's is that within a sphere whose radius is about 0.4 of its atom's shortest bond.", "In our tests on five chlorides and bromides, the gap in r²SCAN with a U was up to 1.5 eV too narrow.", "A U can give moments to a compound with one d electron that really has none, as it does the metal SrVO₃, and VO₂, whose ions really pair.", "With a U, an order of the d orbitals can distort a crystal far more than it really does."], "caution": "Some of these results are doubtful; see the notes after them.", "structure": {"cell": {"a": 12.777, "b": 7.374, "c": 6.306, "beta": 92.61}, "sites": [["Rb", "4i", 0.3302, 0, 0.2594], ["Li", "2a", 0, 0, 0], ["Ti", "2c", 0, 0, 0.5], ["Br", "4i", 0.1657, 0, 0.7586], ["Br", "8j", 0.082, 0.2478, 0.2703]], "relaxed_in": "r²SCAN+U+rVV10 (U = 1.4 eV on Ti)", "starting_structure": "a calculated one, made by putting other elements into a structure from the Materials Project or the Crystallography Open Database and relaxing it with the learned potential PET-OMat"}, "values": {"magnetic_order": "ferromagnetic", "kind_of_order_is_decided_in_this_method": false, "net_moment_μB_per_formula_unit": 1.0, "magnetisation_T": 0.039, "site_moments_μB": {"Ti": 0.88}, "list_of_orders": [{"order": "spins opposed in all of the Ti–Ti pairs at 6.31 Å and 2/3 at 7.38 Å", "energy_meV_per_magnetic_atom": -0.3}, {"order": "spins opposed in none of the Ti–Ti pairs at 6.31 Å and 2/3 at 7.38 Å", "energy_meV_per_magnetic_atom": -0.2}, {"order": "spins opposed in all of the Ti–Ti pairs at 6.31 Å and none at 7.38 Å", "energy_meV_per_magnetic_atom": 0.0}, {"order": "parallel spins", "energy_meV_per_magnetic_atom": 0}]}, "ground_state": {"method": "r²SCAN+U+rVV10", "program": "dft", "energy_above_hull_meV_per_atom": 0}, "notes_on_the_results": {"notes": ["By their coarse meshes of k-points, the list's energies can be several meV off.", "The lowest orders that were compared lie within 1 meV per magnetic atom of each other, so in this method the crystal would order only below about 10 K, if at all, unless other pairs of spins couple more strongly.", "The crystal's relaxation began in space group P-3m1 with 10 atoms in the primitive cell, and didn't keep that symmetry.", "The magnetic order is undecided, since the lowest states are too close to rank with confidence. One of them has opposed spins and no net moment, and the values are for another.", "No state is clearly lower than this one, of those found from seven collinear starts. The list's distances and energies, per Ti, are from rougher runs with fewer k-points, on the structure relaxed from parallel spins. With the full k-points, and relaxed only where that promised a gain, the best other state lies 0.3 meV per Ti lower. That is so slight that parallel spins are shown by convention. The gap depends on the order: in r²SCAN+U+rVV10 and on the same k-points, another state, with opposed spins and no net moment, has a gap that is 0.23 eV wider. The list leaves out the state without moments, which lies at +875.", "The electrons with a U may settle in several states, and this is the lowest that a search found in this cell. The orbitals with a U have less symmetry than the starting structure, and the atoms were free to follow."]}}